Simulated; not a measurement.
{"material": "Fd-3m MgCu₂(111) on P6₂22 TaGe₂(0001)", "family": "joints between two conductors", "design": {"substrate": "TaGe2", "film": "MgCu2", "fit": 1}, "method": "One abrupt interface between two stoichiometric slabs in vacuum, at 0 K, with the film strained to the substrate. Indices are on the axes of each space group's standard setting. Each crystal was relaxed beforehand in r²SCAN+rVV10 in VASP. The learned potential PET-MAD ranked its faces and endings, and with D3 chose the arrangement, and but for magnetic metals and some other magnets set the film's thinning and inner displacements and each slab's far face, which DFT holds as they are. r²SCAN+rVV10 in our DFT code (PAW, 480 eV, dipole correction) relaxed up to 6 Å on each side of the interface, and the same atoms of each slab alone, for up to three pairs of endings. The values are those of the pair with the highest work of separation less the cost of its two cuts, which is the potential's less what the bare slabs gain in DFT.", "check_against_measurements": {"summary": "The works were compared with published values for 30 pairs. The 6 pairs of solid elements, whose values rest on estimated surface energies, were 0.27 J/m² off (root mean square), but the 24 of a metal on a carbide, nitride or boride, mostly measured as liquid drops and then raised by 28% (the median by which the solid metals' calculated surface energies exceed their liquids' measured surface tensions), were 1.3 J/m² too high on average, and their differences hardly beat predicting none (1.15 against 1.26 J/m²). The work functions of 41 faces, nearly all of elements, were 0.31 eV off, and 0.11 eV too low on average. Works between other compounds, and the distance, are unchecked. About a fifth of the library was added after this comparison: most of its magnets, ordered alloys and semimetals, every crystal of over 24 atoms, and those with Pr, Nd or a noble gas.", "properties": {"work of separation": {"bar": "missed, with an error in a change of 1.18 J/m², against a bar of 0.45 and 1.44 for predicting no change", "least_change_taken_as_resolved": "1.45 J/m²"}, "contact potential": {"bar": "missed, with an error in a change of 0.41 eV, against a bar of 0.30 and 0.82 for predicting no change", "least_change_taken_as_resolved": "0.45 eV"}}}, "warnings": ["Nothing tests how far the two crystals would react in time, or whether this interface could be grown. Other faces, endings or oxygen contents can give very different values."], "substrate": {"formula": "TaGe2", "space_group": "P6_222", "lattice_lengths_A": [4.948, 4.948, 6.731], "face": "(0001)", "cells_in_the_ending": 1, "outer_planes_before_relaxing": "TaGe₂, TaGe₂ at 2.2 Å", "on_the_relaxed_bare_face": "each element's outermost atom lies at a depth of 0.0 Å for Ge and 0.4 Å for Ta", "bare_work_function_eV": 4.52}, "film": {"formula": "MgCu2", "space_group": "Fd-3m", "lattice_lengths_A": [6.94, 6.94, 6.94], "face": "(111)", "cells_in_the_ending": 1, "outer_planes_before_relaxing": "Cu₃, Mg at 1.5 Å, Cu at 2.0 Å, Mg at 2.5 Å", "on_the_relaxed_bare_face": "each element's outermost atom lies at a depth of 0.0 Å for Cu and 1.2 Å for Mg", "note": "The lattice lengths are the unstrained crystal's, and the bare levels the strained film's.", "bare_work_function_eV": 4.5}, "fit": "1 cell of MgCu₂(111) on 1 of TaGe₂(0001), with [1-10] along [11-20], in 21.2 Å² and 36 atoms; the film is strained by +0.8% and +0.8% in the plane and −0.4% along its normal", "values": {"work_of_separation_J_per_m2": 3.46, "shortest_distance_across_A": 2.41, "contact_potential_eV": -0.02}, "standard_errors": {}, "definitions": {"work_of_separation_J_per_m2": "The energy to part the interface into two relaxed slabs, with the film still strained.", "shortest_distance_across_A": "The shortest distance between an atom of the substrate and one of the film.", "contact_potential_eV": "The film's work function less the substrate's, on the bare faces that join."}, "search": ["the learned potential PET-MAD, with D3's dispersion, relaxed 30 placings of 3 pairs of endings, and has a work of separation of 3.47 J/m² for this one", "TaGe₂ ends, before relaxing and in one cell of its face, in TaGe₂, TaGe₂ at 2.2 Å", "MgCu₂ ends, before relaxing and in one cell of its face, in Cu₃, Mg at 1.5 Å, Cu at 2.0 Å, Mg at 2.5 Å"], "other_endings": ["in the same DFT with MgCu₂ ending in Mg, Cu at 0.5 Å, Mg at 1.0 Å, Cu₃ at 2.5 Å, which ranks 0.69 J/m² behind: contact potential −0.53 eV and work of separation 2.75 J/m², with a bare work function of 3.99 eV for MgCu₂ and Cu–Ge nearest across (its joined cell's furthest atom, of Mg, moved 0.32 Å)", "in the same DFT with MgCu₂ ending in Mg, Cu₃ at 1.5 Å, which ranks 1.53 J/m² behind: contact potential −1.17 eV and work of separation 2.02 J/m², with a bare work function of 3.34 eV for MgCu₂ and Mg–Ge nearest across (its joined cell's furthest atom, of Mg, moved 0.75 Å)"], "bonding": "shortest distance across 2.41 Å (Cu–Ge, the film's atom first); contacts within 1.17 times their covalent radii and 0.7 Å of both atoms' shortest: Cu–Ge 28.3 per nm² at 2.41–2.47 Å, Mg–Ta 4.7 per nm² at 3.29 Å", "structure": {"cell_A": [[4.948, 0.0, 0.0], [-2.474, 4.285, 0.0], [0.0, 0.0, 38.4]], "symbols": "Ta Ge Ge Ta Ge Ge Ta Ge Ge Ta Ge Ge Ta Ge Ge Ta Ge Ge Mg Cu Mg Cu Cu Cu Mg Cu Mg Cu Cu Cu Mg Cu Mg Cu Cu Cu", "substrate_atoms": 18, "positions_from_the_learned_potential_A": [[1.24, 2.14, 7.72], [-1.2, 3.58, 7.46], [3.68, 0.72, 7.47], [-1.24, 2.14, 9.8], [1.26, 3.62, 9.8], [1.22, 0.67, 9.8], [0.0, 4.29, 12.03], [2.47, 2.88, 12.03], [0.0, 1.4, 12.03], [1.24, 2.14, 14.29], [-1.25, 3.58, 14.26], [3.73, 0.7, 14.26], [-1.23, 2.15, 16.48], [1.26, 3.6, 16.52], [1.23, 0.68, 16.51], [0.0, 4.28, 18.75], [2.48, 2.84, 18.74], [0.01, 1.44, 18.73], [0.03, 4.26, 30.94], [2.51, 2.83, 30.54], [0.03, 1.4, 30.04], [-1.21, 3.54, 28.56], [2.5, 1.4, 28.56], [1.27, 3.54, 28.57], [0.03, 1.4, 27.05], [0.03, 4.26, 26.59], [2.51, 2.83, 26.11], [3.73, 0.68, 24.61], [0.02, 2.83, 24.62], [1.27, 0.68, 24.63], [2.49, 2.84, 23.13], [0.04, 1.39, 22.68], [0.02, 4.27, 22.0], [1.25, 2.14, 20.68], [-2.46, 4.27, 20.67], [3.71, 2.14, 20.76]], "relaxed_positions_A": [[1.24, 2.14, 7.72], [-1.2, 3.58, 7.46], [3.68, 0.72, 7.47], [-1.24, 2.14, 9.8], [1.26, 3.62, 9.8], [1.22, 0.67, 9.8], [0.0, 4.29, 12.03], [2.47, 2.88, 12.03], [0.0, 1.4, 12.03], [1.24, 2.14, 14.28], [-1.26, 3.59, 14.27], [3.73, 0.7, 14.27], [-1.24, 2.15, 16.51], [1.26, 3.6, 16.53], [1.21, 0.69, 16.53], [0.0, 4.28, 18.74], [2.48, 2.83, 18.78], [0.01, 1.45, 18.78], [0.03, 4.25, 31.02], [2.5, 2.83, 30.62], [0.03, 1.39, 30.12], [-1.21, 3.54, 28.64], [2.5, 1.4, 28.64], [1.27, 3.54, 28.64], [0.03, 1.4, 27.13], [0.03, 4.25, 26.67], [2.51, 2.83, 26.19], [3.74, 0.68, 24.68], [0.04, 2.83, 24.68], [1.28, 0.68, 24.69], [2.5, 2.84, 23.18], [0.04, 1.39, 22.73], [0.02, 4.27, 22.03], [1.26, 2.14, 20.73], [-2.46, 4.27, 20.71], [3.71, 2.14, 20.8]], "largest_force_eV_per_A": 0.014}, "run_times": ["structure search with the learned potential PET-MAD and D3 (36 atoms): 119 s on 16 vCPUs (AMD EPYC).", "r²SCAN+rVV10 relaxation of a slab in our DFT code, 7 runs (18 to 36 atoms): 27 to 106 s each on 16 vCPUs (AMD EPYC, Intel Xeon).", "r²SCAN+rVV10 single point of a slab in our DFT code, 7 runs (18 to 36 atoms): 26 to 84 s each on 16 vCPUs (AMD EPYC)."]}